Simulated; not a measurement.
{"formula": "MgPd6Cu5", "space_group": "Cmmm", "property": "orbital make-up of the electronic states", "method": {"name": "r²SCAN, with Löwdin's projections of the states", "program": "our DFT code", "known_error": "In our tests on 61 crystals, our DFT code and VASP agreed within 0.05 eV on a centre and 1 point on a share nine times in ten, but another choice of orbitals often changes a share by 10 to 60% of itself, and typically moves a centre by 0.1 eV, or by 0.3 for an early metal's d and 0.7 for a metal's p."}, "notes": ["Our DFT code projects the states on free atoms' orbitals, made orthogonal by Löwdin's method, and our own script averages over energy, so counts and shares are approximate.", "A shell's centre is the mean energy of the middle 80% of its filled states, over all its element's atoms, and its marks are the means around their 10% and 90% points. Its count includes its share of the bonds, so a formally empty shell has one too.", "Energies are from the Fermi level, and states are counted down to −12 eV. A shell may have gaps between its marks, so its centre is a mean and needn't be a level. Weight in a distant band can pull a mark far out, and the centre too.", "Densities of states are of both spins, and are converged to about 5%, except beside narrow peaks and in dips. Those at the Fermi level are averaged over about 0.1 eV, so beside a steep edge they take in its tail."], "caution": "Some of these results are doubtful; see the notes after them.", "structure": {"cell": {"a": 4.242, "b": 12.726, "c": 6.014}, "sites": [["Mg", "2a", 0, 0, 0], ["Pd", "4l", 0, 0.5, 0.2546], ["Pd", "8n", 0, 0.1692, 0.2535], ["Cu", "2d", 0, 0, 0.5], ["Cu", "4i", 0, 0.3328, 0], ["Cu", "4j", 0, 0.3355, 0.5]], "relaxed_in": "r²SCAN", "starting_structure": "a calculated one from the Open Quantum Materials Database"}, "values": {"filled_shells": {"Pd 4d": {"electrons_per_atom": 9.5, "centre_eV": -2.6, "lower_mark_eV": -4.5, "upper_mark_eV": -0.7}, "Cu 3d": {"electrons_per_atom": 9.8, "centre_eV": -2.04, "lower_mark_eV": -3.8, "upper_mark_eV": -0.8}}, "states_at_the_fermi_level_per_eV_per_atom": 0.24, "mean_states_per_eV_per_atom_in_ranges_from_the_fermi_level": {"−1.5 to 0 eV": 2.1, "−0.3 to 0 eV": 0.31, "0 to 0.3 eV": 0.23, "0 to 1.5 eV": 0.24}, "shares_at_the_fermi_level_percent": {"Pd 4d": 32, "Cu 3d": 26, "the rest": 42}, "states_at_the_fermi_level_per_eV_per_atom_of_its_element": {"Pd 4d": 0.15, "Cu 3d": 0.15}}, "ground_state": {"method": "r²SCAN", "program": "our DFT code", "energy_above_hull_meV_per_atom": 0, "magnetic_order": "none"}, "notes_on_the_results": {"notes": ["Within 1.5 eV of the Fermi level the density of states, per eV and atom and averaged over about 0.1 eV, is highest (4.27) at −1.45 eV. It stays above half of that from −1.68 to −1.07 eV, which reaches beyond those 1.5 eV. Within 1.5 eV of the Fermi level it is lowest (0.14) at +0.80 eV.", "The rest of the states lies in shells that aren't named, such as most elements' outer s, or in no orbital, as between the atoms. At the Fermi level it is so large that the named shells are a poor description. Most metals' empty p shells aren't projected on, so their neighbours' counts and shares take in part of that weight."]}, "run_times": {"this_property": ["Our DFT code, r²SCAN single point with density of states (12 atoms, 486 k-points, 2,816-point k-mesh for the density of states): 50 s on 16 vCPUs (AMD EPYC)."]}}